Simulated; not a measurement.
{"formula": "CrBr3", "space_group": "R-3", "property": "refractive index and optical absorption", "method": {"name": "r²SCAN+U+rVV10 by independent particles, moved to HSE06's gap, without excitons, local fields, phonons or spin–orbit coupling", "program": "dft", "known_error": "We have no test on magnets, and in our tests on 54 other crystals with direct gaps over 1.2 eV, it missed the refractive index measured below the gap by 3% on average."}, "notes": ["In a magnet one shift for all transitions is crude, and those within an ion's own shell, which colour many such crystals, are missing. Local fields would lower the index and the absorption most for light polarised perpendicular to its layers. In our tests on four layered semiconductors, that index less the one within the layers was 0.2 to 0.6 too high, so a large birefringence may be half the real one, and a small one many times too small or of the wrong sign.", "The onsets share the error of HSE06's gap. In our tests on 44 magnetic insulators of 3d metals, HSE06 missed the measured gap, mostly an edge of absorption, by 0.7 eV on average, and was usually too wide.", "Coordinates of k are in the reciprocal axes of the conventional cell.", "The remaining notes are on the crystal's structure and ground state.", "In our tests on five chlorides and bromides, the gap in r²SCAN with a U was up to 1.5 eV too narrow.", "r²SCAN+U+rVV10 can choose the wrong magnetic order, or give one to a crystal that really has none."], "values": {"refractive_index_at_long_wavelengths": 2.18, "electronic_permittivity": 4.76, "refractive_index_at_589_nm": 2.32, "refractive_index_at_589_nm_by_polarisation": {"across c": 2.36, "along c": 2.24}, "birefringence_at_long_wavelengths": 0.088, "birefringence_at_589_nm": 0.115, "abbe_number": 9.6, "onset_of_direct_absorption_at_1_per_μm_eV": 3.11, "onset_above_band_gap_eV": 0.14, "onset_of_direct_absorption_at_10_per_μm_eV": 3.26, "direct_absorption_at_589_nm_per_μm": 0, "efficiency_of_an_ideal_solar_cell_0.5_μm_thick_by_direct_absorption_percent": 3.2}, "structure": {"cell": {"a": 6.34, "c": 18.343}, "sites": [["Cr", "6c", 0, 0, 0.1664], ["Br", "18f", -0.0184, 0.3159, 0.0883]], "relaxed_in": "r²SCAN+U+rVV10 (U = 1 eV on Cr)", "starting_structure": "a measured one from the Crystallography Open Database"}, "ground_state": {"method": "r²SCAN+U+rVV10", "program": "dft", "energy_above_hull_meV_per_atom": 0, "magnetic_order": "ferromagnetic"}, "notes_on_the_results": {"notes": ["Every transition is moved up by 0.97 eV, which makes the least direct gap 3.09 eV, as in HSE06. The band gap in HSE06 is 2.98 eV, and without phonons nothing is absorbed between the two.", "The transition across r²SCAN+U+rVV10's least direct gap, at a point near k = (0.3, 0.2, 1), is weak: its Kane energy 2|p|²/m is 0.06 eV, as a mean over polarisations (0.09 across c and 0.00 along c). The first transition at that point whose mean Kane energy is 1 eV or more lies 1.64 eV higher.", "The polarisations' onsets lie close together: their spread, from where one reaches 1 per μm to where all do, is 0.07 eV.", "Up to 10 eV, the mean ε₂, smoothed, has peaks of 4.5 at 3.5 eV, 5.1 at 4.8 eV, 5.7 at 5.4 eV and 4.1 at 6.2 eV.", "Sunlight (AM1.5G) offers 2.0 mA/cm² above the band gap of 2.98 eV, of which a film 500 nm thick on a mirror, with no reflection at its front, absorbs 1.3 by direct transitions. With only the radiative loss of a perfect absorber with that gap, a film's efficiency would be 3.2%."]}, "run_times": {"this_property": ["HSE06 single point with band energies (8 atoms, 50 k-points, bands at 5 k-points, spin-polarised): 26 s on 16 vCPUs (AMD EPYC).", "r²SCAN+U+rVV10 single point with independent-particle optics, 2 runs (8 atoms, 200 k-points, spin-polarised): 20 s (1 k-point for the optics, 25 empty bands) and 2.5 min (49 empty bands) on 16 vCPUs (AMD EPYC).", "Together these used 53 vCPU-minutes."]}}